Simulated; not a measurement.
{"formula": "ScAu2In", "space_group": "Fm-3m", "property": "optical response and colour of a metal", "method": {"name": "r²SCAN", "program": "dft", "known_error": "In our tests on 21 metals, its reflectance near 633 nm missed the measured one by 4 percentage points in the median, but by 19 to 28 in copper, TiN and AuAl₂, and in an earlier test by 38 in VN."}, "notes": ["The spectrum is that of independent particles, without local fields or spin–orbit coupling. The free electrons' damping isn't calculated, but taken as 0.1 eV. The transitions between bands are smeared by 0.1 eV, and their lifetimes, which would smooth peaks and dips, are left out.", "A reflectance is a flat surface's at normal incidence, and the colour is that of its mirror reflection in daylight. They and ε are means over polarisations. The film is free-standing and has that mean ε, and the sunlight is AM1.5G. The sphere is far smaller than the wavelength, and a value for a range is a mean over photon energy. The dip is the lowest clear local minimum from 390 to 750 nm, and its place is only rough.", "r²SCAN puts the filled d bands of Au too high, so any transitions from them begin too low, in a true metal by some tenths of an eV.", "The lowest plasmon is taken as the first energy at which ε₁ rises through zero with an ε₂ under 2, or under 5 if that zero is sharp. The strongest peak of energy loss can lie far higher. Over 8 eV ε₁ often grazes zero, so the plasmon can be many eV wide, and another zero could have counted. Its energy hasn't been tested against measurement."], "structure": {"cell": {"a": 6.738}, "sites": [["Sc", "4a", 0, 0, 0], ["Au", "8c", 0.25, 0.25, 0.25], ["In", "4b", 0.5, 0.5, 0.5]], "relaxed_in": "r²SCAN", "starting_structure": "a measured one from the Crystallography Open Database"}, "values": {"unscreened_plasma_energy_of_free_electrons_eV": 6.13, "lowest_plasmon_eV": 11.87, "interband_onset_eV": null, "reflectance_percent": {"450 nm": 47, "550 nm": 60, "633 nm": 65, "650 nm": 66}, "permittivity_at_633_nm": {"ε1": -9.9, "ε2": 15}, "dip_in_reflectance": {"wavelength_nm": 420, "reflectance_percent": 43}, "interband_ε2": {"0.5 eV": 15, "0.75 eV": 20, "1 eV": 37, "1.25 eV": 39, "1.5 eV": 31, "2 eV": 14, "3 eV": 11, "5 eV": 8.5}, "plasmonic_quality_−ε1/ε2_at_633_nm": 0.66, "colour_CIELAB": {"L*": 82, "a*": 1, "b*": 12, "C*": 12}, "sunlight_absorbed_by_an_opaque_piece_percent": 35, "daylight_through_a_10_nm_film_percent": 32, "absorption_of_a_small_sphere_in_water_um2_per_um3": {"400 to 700 nm": 22, "700 to 1350 nm": 3.8}, "mean_interband_ε2_from_800_to_2500_nm": 30}, "ground_state": {"method": "r²SCAN", "program": "dft", "energy_above_hull_meV_per_atom": 17, "magnetic_order": "none"}, "notes_on_the_results": {"notes": ["The mean ε₁ first rises through zero at 3.78 eV, but with an ε₂ of 8.1 that is too damped to count as a plasmon. The lowest zero that is sharp, or has little loss, is the plasmon at 11.87 eV.", "Up to 8 eV, the mean ε₂ of the transitions between bands has a local peak of 41 at 1.2 eV. It is already over 1 at 0.3 eV, the lowest energy that is looked at, so no onset is given. A clear window, in which it stays under 1 just above the plasmon, is looked for only where the plasmon lies under 5 eV.", "Between 0.5 and 5 eV, a small sphere of it in water absorbs with its most prominent peak at 3.76 eV, where its cross-section for each volume is 43 μm² per μm³ and ε is −0.27 + 8.2i. By 5 eV that cross-section has risen further, to 60. The sphere's plasmon needs ε₁ near −3.5 and a small ε₂."]}, "run_times": {"this_property": ["r²SCAN single point with independent-particle optics (4 atoms, 9×9×9 k-mesh, 28 empty bands): 96 s on 4 vCPUs (Intel Xeon)."]}}